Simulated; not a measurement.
{"formula": "SrLa2Cu2O6", "space_group": "I4/mmm", "property": "Bader charges", "method": {"name": "r²SCAN+U (U = 3 eV on Cu), with Bader's analysis of the density", "program": "our DFT code", "known_error": "In our tests on over 100 crystals, our DFT code's and VASP's mean charges of an element differed by 0.01 e in the median, and by about 0.3 e at most, in perchlorates, where our DFT code's match a calculation with all the electrons."}, "notes": ["Sites are numbered by element in the order of the structure's list, and are given only where an element's atoms differ by 0.05 e or more.", "A Bader charge is not an oxidation state: in a salt it's usually smaller, and in an alloy it also counts how the atoms share the space.", "Our own script averages the atoms' charges, and gives any maximum of the density on a bond between two like atoms of a non-metal or metalloid to those atoms.", "The remaining notes are on the crystal's structure and ground state.", "In our tests on ten oxides and oxychlorides of divalent Cu, the gap in r²SCAN with a U missed measured ones by 0.4 eV on average, and was from 1.0 too narrow to 0.4 too wide.", "r²SCAN+U can choose the wrong magnetic order, or give one to a crystal that really has none."], "structure": {"cell": {"a": 3.858, "c": 19.824}, "sites": [["Sr", "2a", 0, 0, 0], ["La", "4e", 0, 0, 0.1769], ["Cu", "4e", 0, 0, 0.4105], ["O", "4e", 0, 0, 0.2938], ["O", "8g", 0, 0.5, 0.0882]], "relaxed_in": "r²SCAN+U (U = 3 eV on Cu)", "starting_structure": "a calculated one from the Materials Project"}, "values": {"mean_charges_e": {"Sr": 1.58, "La": 2.11, "Cu": 1.08, "O": -1.33}, "charges_of_unlike_sites_e": {"O1": -1.39, "O2": -1.29}, "mean_basin_volumes_Å3": {"Sr": 15.4, "La": 18.2, "Cu": 10.0, "O": 12.6}}, "ground_state": {"method": "r²SCAN+U", "program": "our DFT code", "energy_above_hull_meV_per_atom": 9, "magnetic_order": "antiferromagnetic"}, "run_times": {"this_property": ["Our DFT code, r²SCAN+U single point with Bader charges (22 atoms, 128 k-points, spin-polarised): 35 s on 16 vCPUs (AMD EPYC)."]}}